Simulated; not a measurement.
{"material": "amorphous Ge₂₁As₂₀S₅₉", "nominal_atomic_percent": {"As": 20.0, "Ge": 21.0, "S": 59.0}, "how_its_cells_were_made": "A learned potential (a NEP) cooled 6 melts of about 100 atoms (starting temperature 1200 K) at 0.7 K/ps, under 0.3 GPa, and another, PET-MAD, annealed them. VASP, in r²SCAN+rVV10 without spin, then relaxed each glass's atoms and volume at 0 K. The melts were cooled under a load, which was chosen to bring six trial glasses near their measured densities. So fast a quench leaves more disorder than a real glass has, and the composition may really crystallise or unmix.", "cell": "Number 1 of 6. One cell's values scatter about the glass's.", "atoms_in_the_cell": {"As": 20, "Ge": 21, "S": 59}, "structure": {"method": "A learned potential's quench, last relaxed in r²SCAN+rVV10 by our DFT code.", "cubic_cell_side_angstrom": 13.834, "positions_angstrom": {"As": [[12.49, 10.46, 12.6], [3.63, 9.94, 6.85], [10.25, 2.24, 2.46], [1.14, 12.19, 11.55], [3.48, 1.06, 13.68], [3.01, 12.35, 7.38], [11.64, 10.97, 4.37], [6.39, 10.88, 4.49], [7.28, 9.6, 6.43], [13.23, 8.45, 6.22], [9.04, 4.62, 8.8], [2.04, 11.98, 4.15], [1.16, 7.28, 1.08], [4.0, 0.43, 2.21], [3.58, 4.67, 11.5], [4.65, 6.75, 12.39], [2.34, 3.59, 1.57], [7.0, 12.37, 9.18], [1.17, 1.52, 0.79], [11.14, 13.45, 8.51]], "Ge": [[9.92, 5.04, 12.16], [0.36, 5.77, 4.21], [6.17, 7.93, 0.83], [0.09, 13.65, 6.24], [10.57, 12.88, 1.93], [0.38, 1.56, 9.04], [7.21, 1.66, 8.84], [8.92, 4.96, 3.6], [5.26, 4.41, 8.69], [11.8, 5.68, 1.51], [8.6, 11.48, 7.39], [8.16, 13.35, 0.31], [3.19, 9.71, 13.48], [0.65, 3.14, 11.42], [3.76, 4.95, 5.54], [10.7, 8.78, 6.76], [8.96, 10.63, 12.2], [8.93, 7.77, 12.18], [6.77, 13.29, 5.37], [6.04, 6.47, 4.45], [7.77, 1.88, 2.55]], "S": [[0.34, 13.52, 4.06], [12.73, 7.61, 0.96], [13.6, 12.27, 13.37], [3.56, 5.63, 9.39], [6.51, 1.49, 4.42], [10.67, 10.92, 8.04], [8.25, 0.24, 10.14], [4.78, 4.83, 3.58], [5.69, 2.67, 10.07], [13.42, 9.6, 4.3], [7.07, 5.74, 8.94], [9.99, 9.46, 4.7], [11.38, 4.23, 13.64], [10.3, 0.09, 13.82], [5.6, 10.05, 7.95], [13.0, 13.59, 9.72], [2.66, 12.42, 2.06], [7.54, 4.08, 2.08], [13.24, 4.37, 2.67], [6.82, 8.02, 3.13], [4.32, 6.46, 0.75], [13.11, 3.4, 9.66], [4.16, 3.19, 0.28], [13.54, 1.88, 12.95], [8.51, 2.82, 7.51], [10.78, 11.54, 11.38], [2.98, 8.2, 11.84], [9.48, 9.19, 13.82], [8.41, 12.35, 2.28], [4.99, 9.97, 0.85], [3.16, 11.68, 12.4], [7.27, 12.01, 12.63], [11.27, 0.51, 3.42], [6.86, 1.27, 0.54], [2.14, 1.79, 10.4], [4.33, 10.1, 4.7], [7.89, 9.2, 10.83], [10.18, 3.34, 4.44], [11.79, 0.37, 6.54], [4.66, 6.89, 6.2], [10.66, 6.86, 11.09], [1.26, 1.52, 7.03], [12.43, 6.48, 5.36], [9.44, 3.39, 10.73], [7.92, 5.71, 5.42], [3.47, 13.32, 5.39], [10.04, 6.57, 2.54], [5.99, 0.0, 7.67], [2.86, 2.14, 3.26], [1.57, 4.63, 5.74], [8.94, 13.1, 5.88], [8.04, 5.93, 13.01], [0.8, 11.74, 7.14], [0.19, 10.2, 10.95], [1.46, 5.07, 12.14], [11.78, 11.07, 2.05], [1.34, 9.53, 0.92], [1.69, 7.28, 3.33], [4.68, 3.34, 6.83]]}}, "density": {"method": "The volume that VASP's r²SCAN+rVV10 gave after the learned potential's quench.", "known_error": "It was about 4% under the measured density in 32 chalcogenide glasses and films.", "g_per_cm3": 3.08}, "thermal_conductivity": {"method": "Calculated by the harmonic theory of Allen and Feldman, in r²SCAN+rVV10 without spin, by our plane-wave PAW DFT code. That relaxed the cell's atoms again at its volume, to 0.003 eV/Å, and found its force constants by perturbation theory, at 300 eV and Γ. They were interpolated to 4×4×4 wavevectors, with the long-ranged forces of the Born charges. A mode's diffusivity sums its couplings to the others by the heat flux, and we gave that sum's delta function a Gaussian's standard deviation of 0.59 meV, which is four spacings of the lower half of the modes. The modes have Bose–Einstein statistics, and the structure is frozen at every temperature. Anharmonicity, the long free paths of sound waves, any electrons' heat and a film's interfaces are left out.", "known_error": "It usually reads low, and it failed its check on changes. For about 35 chalcogenide glasses and films at room temperature, it gave a median of about 0.75 of the measured value, and 0.6 to 1.15 for eight in ten. Most bulk selenides read about 0.7, as did Ge₂Sb₂Te₅, the best-measured film, while one laboratory's films and two Te-rich glasses mostly read high. It followed the changes among bulk Ge–Ga–Se glasses, but among like tellurides it did worse than assuming none. Other temperatures are unchecked, and many such glasses soften or crystallise below 600 K.", "cautions": ["Some of these results are doubtful; see the notes after them."], "at_300_k_w_per_m_k": 0.192, "along_x_y_and_z_at_300_k_w_per_m_k": [0.205, 0.182, 0.189], "by_temperature_w_per_m_k": {"100 K": 0.154, "150 K": 0.172, "200 K": 0.182, "250 K": 0.188, "300 K": 0.192, "400 K": 0.196, "500 K": 0.198, "600 K": 0.199}, "notes_on_the_results": {"cautions": ["In this cell, some interpolated modes away from Γ are imaginary, and are left out."]}}, "dielectric_response": {"method": "Perturbation theory in r²SCAN+rVV10 by our DFT code, on one shifted k-point, with the ions' part from the harmonic modes at Γ. One soft mode can dominate that part in a cell.", "known_error": "These weren't checked against measurements, and defect levels in a quenched cell's gap can inflate them. In 99 chalcogenide cells the electronic constant was a median 6% above that of a method in VASP, and the static one 9%.", "electronic_dielectric_constant": 5.8, "static_dielectric_constant": 8.49, "mean_born_charges_e": {"As": 1.41, "Ge": 2.46, "S": -1.35}}, "run_times": ["r²SCAN+rVV10 relaxation, perturbation theory with a field and Allen–Feldman sums in our DFT code (100 atoms): 699 s on 16 vCPUs (AMD EPYC)."]}